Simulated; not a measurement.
{"formula": "Ga2AlN3", "space_group": "Imm2", "property": "point defect", "of": {"defect": "N on Al's site"}, "method": {"name": "DD-RSH-CAM supercell at one k-point, with the atoms held where r²SCAN left them after a search in PBEsol, and corrected for its size", "program": "VASP 6.6.1, with our DFT code for the band gap and the permittivities, and pydefect 0.10.1 for the correction", "known_error": "This sort of defect wasn't checked systematically, but donors' levels deeper than 0.1 eV were 0.4 eV from measured ones on average, and anion vacancies' 0.2 eV."}, "notes": ["Only the nearest neighbours are listed, so longer bonds may be left out.", "The remaining notes are on the crystal's structure and ground state.", "The gap in r²SCAN is typically 20 to 30% too narrow, by our tests."], "caution": "Some of these results are doubtful; see the notes after them.", "structure": {"cell": {"a": 3.151, "b": 9.453, "c": 4.451}, "sites": [["Ga", "4d", 0, 0.3341, 0], ["Al", "2a", 0, 0, 0.0011], ["N", "2b", 0, 0.5, 0.7377], ["N", "4d", 0, 0.1627, 0.7565]], "relaxed_in": "r²SCAN", "starting_structure": "a calculated one from the Alexandria database"}, "values": {"host_band_gap_eV": 4.32, "stable_charges": [2, 1, 0, -1], "transition_levels": [{"charges": "+2/+1", "above_valence_band_eV": 1.48, "below_conduction_band_eV": 2.85}, {"charges": "+1/0", "above_valence_band_eV": 2.68, "below_conduction_band_eV": 1.64}, {"charges": "0/-1", "above_valence_band_eV": 2.78, "below_conduction_band_eV": 1.54}]}, "ground_state": {"method": "r²SCAN", "program": "our DFT code", "energy_above_hull_meV_per_atom": 13, "magnetic_order": "none"}, "notes_on_the_results": {"notes": ["Charges from +2 to −2 were calculated, in a supercell of 72 atoms whose images lie 9.5 Å apart. There, at one mean-value k-point, away from Γ, VASP relaxed 20 defect structures with PBEsol, and then, with r²SCAN, the best at each charge that the defect held. A relaxation stops, often at its first step in the second functional, once it is predicted to gain under 4 meV more in the first or 8 meV in the second, and that gain is counted. One that runs out of steps may have up to 50 meV left. The size correction (after Kumagai and Oba) uses a static permittivity of 9.2.", "VASP then ran DD-RSH-CAM on five of the defect's structures and on the perfect cell, with the atoms held. Those are the states that were stable in r²SCAN or might become so, and the hybrid hasn't tested any other charge. The valence-band top is the perfect cell's highest level, moved by r²SCAN's step from its k-point to the true top, and the gap of 4.3 eV is DD-RSH-CAM's by our DFT code. DD-RSH-CAM's share of exact exchange falls from 100% at short range to 20% at long range, which is the inverse of the crystal's electronic permittivity, and is half way between at 0.3 Å.", "As the Fermi level rises through the gap, the defect's charge goes from +2 to +1, then 0, then −1. (+2/+1) lies 1.48 eV above the valence-band top and 2.85 eV below the conduction-band bottom. (+1/0) lies 2.68 eV above the valence-band top and 1.64 eV below the conduction-band bottom. (0/−1) lies 2.78 eV above the valence-band top and 1.54 eV below the conduction-band bottom.", "Counting from the valence-band top, the study from r²SCAN's energies, in HSE06's gap of 3.8 eV, has (+2/+1) at 0.98 eV; (+1/0) at 2.26 eV; (0/−1) at 2.36 eV. That puts (+2/+1) 2.78 eV, (+1/0) 1.51 eV and (0/−1) 1.40 eV below HSE06's conduction-band bottom.", "At a charge of +2, it has 4 N at 1.54 to 1.58 Å, where Al had 4 N at 1.89 Å. At a charge of +1, with one unpaired electron and 83% of the atoms' spin on two N, it has 3 N at 1.49 Å, where Al had 4 N at 1.89 Å (of which 1 N is now 2.40 Å away), and lies 0.3 Å off the site. At a charge of 0, it has 3 N at 1.54 Å, where Al had 4 N at 1.89 Å (of which 1 N is now 2.99 Å away), and lies 0.9 Å off the site. At a charge of −1, with one unpaired electron and 70% of the atoms' spin on one N, it has 2 N at 1.48 Å, where Al had 4 N at 1.89 Å (of which 2 N are now 2.38 to 3.06 Å away), and lies 1.0 Å off the site.", "At a charge of −1, DD-RSH-CAM leaves a force of 0.9 eV/Å, net of any in the perfect cell, on an atom, so that state might gain up to some tenths of an eV by relaxing.", "The charge 0 is stable by only 0.05 eV, which is within this method's error, so it may not be stable at all."]}, "run_times": {"this_property": ["Our DFT code, r²SCAN DFPT permittivity and Born charges with their ground state (6 atoms, 240 k-points, further k-points of its own for the field's response): 14 s on 4 vCPUs (Intel Xeon 6975P-C).", "Our DFT code, RPA@r²SCAN dielectric matrix at one q-point with its ground state (6 atoms, 9 k-points, 595 empty bands, 150 eV screening cutoff): 7 s on 4 vCPUs (AMD EPYC).", "Our DFT code, DD-RSH-CAM single point (6 atoms, 135 k-points): 11 s on 16 vCPUs (Intel Xeon).", "Our DFT code, r²SCAN single point (6 atoms, 135 k-points): 6 s on 4 vCPUs (Intel Xeon Platinum 8488C).", "Our DFT code, HSE06 single point (6 atoms, 135 k-points): 12 s on 16 vCPUs (AMD EPYC).", "Our DFT code, r²SCAN single point with band energies (6 atoms, 243 k-points, bands at 4 k-points): 9 s on 4 vCPUs (Intel Xeon Platinum 8175M).", "Our DFT code, r²SCAN DFPT Γ-point phonons, permittivity and Born charges with their ground state (6 atoms, 240 k-points, further k-points of its own for the field's response): 40 s on 4 vCPUs (Intel Xeon 6975P-C).", "pydefect, finite-size charge corrections, 23 runs: 2 to 3 s each on 4 vCPUs, summing to 53 s.", "Its runs, timed or not, include those on the perfect crystal, and the semilocal search for the defect's structures."]}}